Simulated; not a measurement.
{"formula": "C3H10Cl5Hg2N", "space_group": "P-1", "property": "spin–orbit splittings at the band edges", "method": {"name": "r²SCAN with spin–orbit coupling", "program": "dft", "known_error": "In our tests on 11 semiconductors with no atom heavier than tellurium, r²SCAN's split-off energies were typically 5% under the measured ones (in Carrier and Wei, arXiv:cond-mat/0403409), while its gaps are usually too narrow, and its spin splittings have had only one test against measurement (Sakano et al., arXiv:1205.3005)."}, "notes": ["The bands, and so the gap, were made self-consistent with spin–orbit coupling, with no atom moved.", "The crystal has an inversion, which with time reversal keeps every level twofold, so no band's spins are split.", "Coordinates of k are in the reciprocal axes of the conventional cell.", "The remaining notes are on the crystal's structure and ground state.", "In a crystal of molecules, the gap in r²SCAN+rVV10 was typically 35 to 45% narrower than by G₀W₀ in our tests."], "structure": {"cell": {"a": 6.063, "b": 9.892, "c": 10.626, "alpha": 94.87, "beta": 103.86, "gamma": 97.5}, "sites": [["N", "2i", 0.0671, 0.3495, 0.2172], ["H", "2i", 0.0467, 0.72, 0.7537], ["H", "2i", 0.0741, 0.7178, 0.9827], ["H", "2i", 0.0559, 0.4836, 0.7], ["H", "2i", 0.0808, 0.5528, 0.1728], ["H", "2i", 0.1422, 0.1901, 0.0977], ["H", "2i", 0.2011, 0.5458, 0.8663], ["H", "2i", 0.2218, 0.3593, 0.0604], ["H", "2i", 0.2629, 0.4058, 0.4113], ["H", "2i", 0.3531, 0.2713, 0.3222], ["H", "2i", 0.4107, 0.4444, 0.2888], ["Hg", "2i", 0.1834, 0.8658, 0.4252], ["Hg", "2i", 0.4298, 0.1064, 0.8417], ["C", "2i", 0.0355, 0.522, 0.7948], ["C", "2i", 0.0906, 0.2907, 0.0884], ["C", "2i", 0.2905, 0.3692, 0.3178], ["Cl", "2i", 0.0888, 0.9272, 0.2029], ["Cl", "2i", 0.1735, 0.6662, 0.5326], ["Cl", "2i", 0.3063, 0.1065, 0.5601], ["Cl", "2i", 0.4012, 0.8686, 0.8521], ["Cl", "2i", 0.4976, 0.3468, 0.871]], "relaxed_in": "r²SCAN+rVV10", "starting_structure": "a calculated one from the Materials Project"}, "values": {"r²SCAN_gap_without_the_coupling_eV": 3.28, "r²SCAN_gap_with_the_coupling_eV": 3.25, "valence_top_at": "zone-boundary point k = (−0.5, 0.5, 0.5)", "conduction_bottom_at": "Γ", "valence_spin_splitting_meV": 0, "valence_spin_splitting_coefficient_α_eV_Å": 0, "conduction_spin_splitting_meV": 0, "conduction_spin_splitting_coefficient_α_eV_Å": 0}, "ground_state": {"method": "r²SCAN+rVV10", "program": "dft", "energy_above_hull_meV_per_atom": 62, "magnetic_order": "none"}, "notes_on_the_results": {"notes": ["Without the coupling, neither edge is a threefold level that lies clear of the other bands, so no split-off energy is given."]}, "run_times": {"this_property": ["r²SCAN single point, 2 runs (42 atoms): 8 s (20 k-points) and 21 s (72 k-points) on 16 vCPUs (Intel Xeon).", "r²SCAN single point with band energies, 2 runs (42 atoms, 20 k-points): 21 s (bands at 22 k-points) and 29 s (bands at 75 k-points) on 16 vCPUs (Intel Xeon).", "r²SCAN+SOC single point with band energies (42 atoms, 20 k-points, with a search for the band edges over many further k-points): 33 s on 16 vCPUs (Intel Xeon).", "Together these used 30 vCPU-minutes."]}}